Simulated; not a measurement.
{"formula": "MoTeS", "space_group": "R3m", "property": "spin–orbit splittings at the band edges", "method": {"name": "r²SCAN with spin–orbit coupling", "program": "dft", "known_error": "In our tests on 11 semiconductors with no atom heavier than tellurium, r²SCAN's split-off energies were typically 5% under the measured ones (in Carrier and Wei, arXiv:cond-mat/0403409), while its gaps are usually too narrow, and its spin splittings have had only one test against measurement (Sakano et al., arXiv:1205.3005)."}, "notes": ["The bands, and so the gap, were made self-consistent with spin–orbit coupling, with no atom moved.", "Coordinates of k are in the reciprocal axes of the conventional cell.", "The remaining notes are on the crystal's structure and ground state.", "Without spin–orbit coupling, a narrow gap in r²SCAN+rVV10 of a compound of Sb, Te, Hg or Tl can be too wide as well as too narrow."], "values": {"r²SCAN_gap_without_the_coupling_eV": 0.62, "r²SCAN_gap_with_the_coupling_eV": 0.6, "valence_top_at": "zone-boundary point k = (0, 0, 1.5)", "conduction_bottom_at": "near k = (0.19, 0.2, 0.01)", "valence_spin_splitting_meV": 0, "valence_spin_splitting_coefficient_α_eV_Å": "under 0.05", "conduction_spin_splitting_meV": 33}, "structure": {"cell": {"a": 3.356, "c": 19.789}, "sites": [["Mo", "3a", 0, 0, 0], ["Te", "3a", 0, 0, 0.2377], ["S", "3a", 0, 0, 0.4073]], "relaxed_in": "r²SCAN+rVV10", "starting_structure": "a calculated one from the Open Quantum Materials Database"}, "ground_state": {"method": "r²SCAN+rVV10", "program": "dft", "energy_above_hull_meV_per_atom": 59, "magnetic_order": "none"}, "notes_on_the_results": {"notes": ["Without the coupling, neither edge is a threefold level that lies clear of the other bands, so no split-off energy is given.", "Spins at the valence edge: the band's two branches lie within 1 meV of each other. Near the zone-boundary point k = (0, 0, 1.5) they have no splitting that is linear in k, or one with a coefficient under 0.05 eV Å. The fit gives about 0.044, which is too small to be resolved here.", "Spins at the conduction edge: the band's two branches lie 33 meV apart. The edge is a valley away from the k-points at which time reversal makes them meet, so it has no linear coefficient."]}, "run_times": {"this_property": ["r²SCAN single point, 2 runs (3 atoms): 6 s (196 k-points) and 7 s (722 k-points) on 4 vCPUs (AMD EPYC).", "r²SCAN single point with band energies, 3 runs (3 atoms, 432 k-points): from 7 s (bands at 26 k-points) to 10 s (bands at 214 k-points) on 4 vCPUs (AMD EPYC), summing to 24 s.", "r²SCAN+SOC single point with band energies (3 atoms, 256 k-points, with a search for the band edges over many further k-points): 17 s on 4 vCPUs (AMD EPYC).", "Together these used 3.6 vCPU-minutes."]}}